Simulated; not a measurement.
{"formula": "AcVAsO6", "space_group": "P312", "property": "magnetic ground state among collinear orders", "method": {"name": "r²SCAN+U (U = 1 eV on V)", "program": "dft", "known_error": "On oxides and halides with a U in our tests, it told rightly whether a magnet has a net moment or is an antiferromagnet in 158 of 184, missed measured ordered moments by 0.3 μB on average, and gave an order to 10 of 11 that really have none."}, "notes": ["The moments are spins alone, and a site's is that within a sphere whose radius is about 0.4 of its atom's shortest bond.", "The values with spin–orbit coupling rest on a further run, with no atom moved and the spins started along c. All the others leave it out.", "A U can give moments to a compound with one d electron that really has none, as it does the metal SrVO₃, and VO₂, whose ions really pair."], "caution": "Some of these results are doubtful; see the notes after them.", "structure": {"cell": {"a": 5.042, "c": 5.326}, "sites": [["Ac", "1a", 0, 0, 0], ["V", "1d", "1/3", "2/3", 0.5], ["As", "1f", "2/3", "1/3", 0.5], ["O", "6l", 0.398, 0.0133, 0.3012]], "relaxed_in": "r²SCAN+U (U = 1 eV on V)", "starting_structure": "a calculated one from the Alexandria database"}, "values": {"magnetic_order": "antiferromagnetic", "kind_of_order_is_decided_in_this_method": true, "net_moment_μB_per_formula_unit": 0.0, "site_moments_μB": {"V": [0.81, -0.81]}, "with_spin_orbit": {"sizes_of_spin_moments_μB": {"V": 0.81}}, "without_it_on_the_same_k_points": {"sizes_of_spin_moments_μB": {"V": 0.81}}, "list_of_orders": [{"order": "the ground state's order (spins opposed in 2/3 of the V–V pairs at 5.04 Å and all at 5.33 Å)", "energy_meV_per_magnetic_atom": -4.7}, {"order": "spins opposed in 2/3 of the V–V pairs at 5.04 Å and half at 5.33 Å", "energy_meV_per_magnetic_atom": -4.6}, {"order": "spins opposed in 2/3 of the V–V pairs at 5.04 Å and none at 5.33 Å", "energy_meV_per_magnetic_atom": -4.5}, {"order": "spins opposed in none of the V–V pairs at 5.04 Å and all at 5.33 Å", "energy_meV_per_magnetic_atom": -0.2}, {"order": "parallel spins", "energy_meV_per_magnetic_atom": 0}]}, "ground_state": {"method": "r²SCAN+U", "program": "dft", "energy_above_hull_meV_per_atom": 66}, "notes_on_the_results": {"notes": ["By their coarse meshes of k-points, the list's energies can be several meV off.", "Spins are opposed in 2/3 of the V–V pairs at 5.04 Å and in all at 5.33 Å. The spins form alternating (101) layers, 3.4 Å apart.", "This is the lowest state found from six collinear starts. The list's distances and energies, per V, are from rougher runs with fewer k-points, on the structure relaxed from parallel spins. With the full k-points, and relaxed only where that promised a gain, this state lies 4.6 meV per V below parallel spins. Relaxing this order promised next to no gain, so its structure is the one to which the parallel start relaxed. The list leaves out the state without moments, which lies at +694.", "The electrons with a U may settle in several states, and this is the lowest that a search found in this cell."]}}